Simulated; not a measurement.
{"formula": "Hf2Al3", "space_group": "Fdd2", "property": "vacancy", "of": {"defect": "Hf vacancy", "charge": 0}, "method": {"name": "r²SCAN supercell, relaxed in a fixed cell", "program": "dft", "known_error": "In 25 pure metals the vacancy's energy was 0.3 eV from the measured one on average and up to 1.1 eV off; no alloy or metallic compound was checked, and of magnetic compounds only two oxides, whose O vacancies were 0.3 and 0.9 eV too high."}, "notes": ["It is in a supercell of 60 atoms that repeats every 9.5 Å.", "Its cell was run without spin, so no moment was looked for.", "In the compound the chemical potential of Hf is at most its element's, and wherever it is lower, the vacancy costs less by as much.", "The values leave out spin–orbit coupling."], "structure": {"cell": {"a": 9.491, "b": 13.766, "c": 5.496}, "sites": [["Hf", "16b", 0.0665, 0.1971, 0], ["Al", "8a", 0, 0, 0.1347], ["Al", "16b", 0.068, 0.1147, 0.5084]], "relaxed_in": "r²SCAN", "starting_structure": "a calculated one from the Materials Project"}, "values": {"formation_energy_with_its_atom_put_in_its_element_eV": 3.35, "the_same_with_no_atom_moved_eV": 3.72, "element_as": "hcp Hf (space group P6_3/mmc)", "change_of_net_moment_muB": null}, "ground_state": {"method": "r²SCAN", "program": "dft", "energy_above_hull_meV_per_atom": 20, "magnetic_order": "none"}, "notes_on_the_results": {"notes": ["Relaxing moves the nearest atoms: 9 Al by between 0.71 Å inwards and 0.08 Å outwards; 4 Hf by 0.06 Å outwards on average. The distances that shorten by 0.4 Å or more, to under 3.6 Å, are 1 Al–Al from 3.84 to 3.14 Å, 1 Al–Al from 3.84 to 3.26 Å and 1 Al–Al from 4.11 to 3.42 Å.", "A learned potential (PET-OMat) gave DFT its first guess, and found no other low minimum by pushing the atoms around this vacancy. From the undistorted crystal, DFT reached the same energy."]}, "run_times": {"this_property": ["The learned potential PET-OMat, relaxations of a supercell with a vacancy (59 atoms, 1 defect position): 24 s on 16 vCPUs (Intel Xeon).", "r²SCAN relaxation in a fixed cell, 3 runs (3×3×3 k-mesh): from 1.9 min to 2.4 min (both of those: 59 atoms, 6 steps) on 16 vCPUs (AMD EPYC), summing to 6.5 min.", "r²SCAN single point, 3 runs: from 13 s (10 atoms, 864 k-points) to 6.3 min (59 atoms, 144 k-points) on 16 vCPUs (AMD EPYC), summing to 7.5 min.", "r²SCAN single point (10 atoms, 162 k-points): 12 s on 4 vCPUs (AMD EPYC).", "Together these used 3.8 vCPU-hours.", "Its runs, timed or not, include those on the perfect crystal, but not any shared ones behind its element's energy."]}}